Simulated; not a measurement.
{"title": "Cl* → Cl(g), at a surface As atom on GaAs(001)-c(4×4)β", "sort": "desorption of a radical", "process": "epitaxy on GaAs from the vapour, or its doping, pretreatment or contamination", "equation": "Cl* → Cl(g)", "surface": "GaAs(001)-c(4×4)β: blocks of three As dimers on a whole layer of As. It is clean but for the reacting site. The site is the two atoms of one dimer (As and As), of which the first bears Cl and the second nothing. The step takes place at the first of those two atoms. That dimer is the middle one of its block. In the equation, * marks a group on the surface.", "series": [{"series": "desorption of a radical, as the reaction changes (crystal: GaAs; face: (001)-c(4×4)β; cover of the other sites: none; other atom's group: nothing; at a surface As atom)", "what_changes": "the reaction", "here": "Cl* → Cl(g)"}, {"series": "desorption of a radical, as the crystal changes (reaction: Cl* → Cl(g); face: (001)-c(4×4)β; cover of the other sites: none; other atom's group: nothing; at a surface As atom)", "what_changes": "the crystal", "here": "GaAs"}, {"series": "desorption of a radical, as the face changes (reaction: Cl* → Cl(g); crystal: GaAs; cover of the other sites: none; other atom's group: nothing)", "what_changes": "the face", "here": "(001)-c(4×4)β, at a surface As atom"}], "method": {"slab": "The slab has 8 atomic layers, and was built at the bulk's r²SCAN+rVV10 lattice constants. Its lowest two layers are held, as is the underside's ending of H on three dangling bonds in four. The top's reconstruction and cover were chosen, and weren't tested against others. For this record DFT relaxed all but the 28 held atoms of the slab's 75 (Ga₂₄As₃₈H₁₂Cl), in a periodic cell of 11.30 by 11.30 Å at 90° (1.28 nm²) that is 25 Å high.", "dft": "Plane-wave PAW DFT in our DFT code, with a cutoff of 510 eV (around which the plane waves fade out), a 2×2 mesh of k-points shifted from Γ by 0.5 and 0.5 of a step, Gaussian smearing of 0.02 eV and a dipole correction. Each gas is one molecule in a box, at the same cutoff. Structures were converged on r²SCAN+rVV10's own forces, to 0.03 eV/Å unless a doubt says otherwise, by our optimiser, in which a learned potential only chooses the next point. Each energy is then a single point with a search for lower electronic states, magnetic ones included. The values in HSE06-D3(BJ), rev-vdW-DF2, RPBE and ωB97M-V are such single points on r²SCAN+rVV10's structures, and not those methods' own minima or saddles. RPBE has no dispersion term, so can put a state that dispersion binds, as it does a large adsorbed molecule, far too high. The values on a finer k-mesh are single points on the same structures. VASP 6.6.1 repeated r²SCAN+rVV10's single points, with its own PAW datasets and a cutoff of 600 eV.", "search": "Where a state's sites or forms were searched, that was done with the potential PET-MAD (PET-MAD-S 1.6, learned from r²SCAN without spin), with D3(BJ) added. DFT relaxed the lowest few, and its lowest is given, passing over any that were seen to have split or swapped atoms. A lower form may exist."}, "known_errors": ["Too few measurements were found to check this sort of step. Against the measured barrier to methyl's desorption from GaAs(001), whose face and coverage needn't be ours, r²SCAN+rVV10 was 0.37 eV too low (19% of its size). On the same structures the error was 0.26 eV (13%) in HSE06-D3(BJ), 0.36 eV (18%) in rev-vdW-DF2, 0.74 eV (38%) in RPBE.", "On our structures, mostly of non-metals, VASP's single points repeated 133 of r²SCAN+rVV10's barriers to 0.008 eV on average (1% of their mean size), and 159 reaction energies to 0.012 eV (1%). A finer k-mesh moved such values by under 0.01 eV on average (under 1%), and by 0.17 eV at most.", "Energies are electronic ones, extrapolated to no smearing, with no zero-point, thermal or entropy terms and no spin–orbit coupling. They hold for this slab and coverage, and the slab's size wasn't varied for this case."], "doubts": ["Some of these results are doubtful; see the notes after them."], "values": [{"quantity": "desorption energy", "definition": "The energy that it takes to break the As–Cl bond and carry the radical to the gas, with the surface relaxed before and after. No path between the two was calculated.", "eV": {"r²SCAN+rVV10": 1.94, "HSE06-D3(BJ)": 1.92, "rev-vdW-DF2": 1.98, "RPBE": 1.56, "r²SCAN+rVV10 on a finer k-mesh": 1.95}, "agreement": "The slab's 3 methods with dispersion agree on the sign, and span 0.06 eV, or 3% of r²SCAN+rVV10's value. RPBE, without dispersion, has the same sign as r²SCAN+rVV10."}], "states": {"about": "All of these are r²SCAN+rVV10's, unless a key names another method. An atom's number is its place in the cell, and a bonded neighbour is any atom within about 1.3 times the sum of the covalent radii, which at a saddle can be a mere contact. Bader's charges are left out where their basins were doubtful, and on a slab with covalent bonds between like atoms, where their signs can mislead. Löwdin's are on another scale, and are too positive by the electrons that their orbitals miss, as their mean shows. Atoms' moments are Hirshfeld's. A slab's gap and edges are those of the whole thin slab at its k-points, surface states and underside included, so they aren't the material's own. Those points omit Γ, so they can overstate even the slab's gap, and serve only to compare states. The dipole is the whole cell's, and is positive where its positive end is on top.", "each": [{"state": "the surface before", "formula": "Ga₂₄As₃₈H₁₂Cl", "forms_relaxed_by_dft": 2, "bonded_neighbours_Å": {"As4": "Cl75 2.23, As10 2.50, As11 2.50", "Cl75": "As4 2.23"}, "loewdin_charges_e": {"As4": 0.35, "Cl75": -0.23, "mean of all atoms": 0.03}, "moments_muB": {"cell": 1.0, "As6": 0.52}, "gap_eV": {"r²SCAN+rVV10": 0.42, "HSE06-D3(BJ)": 0.8}, "band_edges_from_the_vacuum_eV": {"r²SCAN+rVV10": {"highest_filled": -5.38, "lowest_empty": -4.96}, "HSE06-D3(BJ)": {"highest_filled": -5.57, "lowest_empty": -4.77}}, "dipole_e_Å": -0.5, "positions_Å": "As4 5.98 5.97 16.77; As10 7.14 4.35 15.27; As11 4.35 7.14 15.27; Cl75 4.54 4.54 17.70"}, {"state": "the surface after", "formula": "Ga₂₄As₃₈H₁₂", "forms_relaxed_by_dft": 2, "bonded_neighbours_Å": {"As4": "As10 2.50, As11 2.50, As6 2.57"}, "loewdin_charges_e": {"As4": 0.08, "mean of all atoms": 0.03}, "gap_eV": {"r²SCAN+rVV10": 1.23, "HSE06-D3(BJ)": 1.66}, "band_edges_from_the_vacuum_eV": {"r²SCAN+rVV10": {"highest_filled": -5.29, "lowest_empty": -4.06}, "HSE06-D3(BJ)": {"highest_filled": -5.51, "lowest_empty": -3.84}}, "dipole_e_Å": -0.42, "positions_Å": "As4 6.20 6.20 16.72; As6 8.02 8.02 16.73; As10 7.18 4.41 15.28; As11 4.41 7.18 15.28"}, {"state": "Cl in the gas", "formula": "Cl", "bonded_neighbours_Å": {"Cl1": "none"}, "loewdin_charges_e": {"Cl1": 0.01, "mean of all atoms": 0.01}, "moments_muB": {"molecule": 1.0, "Cl1": 1.0}}]}, "notes_on_the_results": {"doubts": ["As relaxed, the surface differs from the surface as it was built and described: it has lost 1 As–As bond."]}, "run_times": ["relaxations with the learned potential PET-MAD and D3(BJ), 2 runs (74 to 75 atoms): 26 to 35 s each on 8 vCPUs (AMD EPYC, Intel Xeon).", "r²SCAN+rVV10 relaxation in our DFT code, with the learned potential PET-MAD choosing the steps, 4 runs (74 to 75 atoms): 56 to 318 s each on 16 vCPUs (AMD EPYC).", "r²SCAN+rVV10 single point in our DFT code, with a search for lower electronic states, 4 runs (74 to 75 atoms): 103 to 158 s each on 16 vCPUs (AMD EPYC).", "rev-vdW-DF2 single point in our DFT code, with a search for lower electronic states, 2 runs (74 to 75 atoms): 106 to 131 s each on 16 vCPUs (AMD EPYC).", "RPBE single point in our DFT code, with a search for lower electronic states, 2 runs (74 to 75 atoms): 70 to 104 s each on 16 vCPUs (AMD EPYC).", "HSE06-D3(BJ) single point in our DFT code, with a search for lower electronic states (75 atoms): 24 s on one H100.", "r²SCAN+rVV10 single point in our DFT code, with a search for lower electronic states, 2 runs (74 to 75 atoms): 133 to 224 s each on 32 vCPUs (AMD EPYC).", "HSE06-D3(BJ) single point in our DFT code, with a search for lower electronic states (74 atoms): 24 s on one H200.", "ωB97M-V single point in our DFT code, with a search for lower electronic states (74 atoms): 50 s on one H200.", "r²SCAN+rVV10 relaxation of a molecule in our DFT code, with the learned potential PET-MAD choosing the steps (1 atoms): 79 s on 8 vCPUs (AMD EPYC).", "r²SCAN+rVV10 single point of a molecule in our DFT code, with a search for lower electronic states, 2 runs (1 atoms): 110 to 112 s each on 8 vCPUs (AMD EPYC).", "rev-vdW-DF2 single point of a molecule in our DFT code, with a search for lower electronic states (1 atoms): 89 s on 8 vCPUs (AMD EPYC).", "RPBE single point of a molecule in our DFT code, with a search for lower electronic states (1 atoms): 29 s on 8 vCPUs (AMD EPYC).", "HSE06-D3(BJ) single point of a molecule in our DFT code, with a search for lower electronic states (1 atoms): 28 s on 8 vCPUs (AMD EPYC).", "ωB97M-V single point of a molecule in our DFT code, with a search for lower electronic states (1 atoms): 81 s on 8 vCPUs (AMD EPYC)."]}